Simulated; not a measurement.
{"material": "amorphous SiO₂/largely crystalline HfO₂ with an oxide layer of 50% P and 50% Yb, at 3.6×10¹⁴ cations/cm²", "family": "thinner and thicker dipole layers between amorphous silica and largely crystalline hafnia", "design": {"dopant": "P", "codopant": "Yb", "share": 50, "cations": 4}, "added_cations_1e14_per_cm2": {"P": 1.81, "Yb": 1.81}, "method": "Learned potentials made this structure. NEP89 quenched the two films, and PET-MAD relaxed them, and then, with every mass set to 25 u, melted the middle of the stack at 5000 K, held it at 3200 K for 4.5 ps, cooled it to 1400 K in 9 ps and then to 100 K, and relaxed it. r²SCAN in VASP at 420 eV (PAW, Γ point, dipole correction) then relaxed it for up to 12 steps, towards 0.12 eV/Å. Atoms tagged 0 stayed where the potentials put them, and those tagged 2 moved as one body. A threshold shift is the vacuum step of a blank, which is the same stack with a layer of HfO₂, less this stack's. The learned potential is poor for open 4f shells, so it melted Lu in place of Yb, and only the DFT relaxation tells the two apart. There Yb is trivalent, with its 4f electrons held in the core, so their levels are left out of the gap. In trials with P alone, at eight cations a cell, no chain of bonds joined the silica to the hafnia in 3 of 16 cells. The shift of such a cell is that of two separate faces with the oxide between them, and not of a bonded gate stack. Our DFT code has no PAW file of Eu, Gd or Yb with 4f in the core, so VASP calculated these cells. The undoped ones are our DFT code's. The blank's layer has as many cations as this one. What HSE06 adds to the blank is taken from a blank with eight. No cell was tested for whether bonds still join the silica to the hafnia.", "check_against_measurements": "At this dose the method failed its check. With La, Al and Y, mean shifts from the blank were 0.165 V off, where predicting no shift gives 0.166, though the three came out in the measured order. From the stack with no layer, which wasn't the check's zero, they were 0.05 V off. The measured values were interpolated or scaled from other doses, and the other elements and quantities are unchecked at this one. No measured shift was compared for P. No measured shift was compared for Yb.", "limits": "There is no silicon channel, gate metal or fixed charge, and the layer was put at the interface by hand. The potentials have no explicit long-range electrostatics. PET-MAD's energies favour large dipoles more than r²SCAN's do, so it probably exaggerates differences between layers. The slab's free faces can set its gap. The melt's height is fixed by an assumed volume for each oxide, which the added thickness mostly repeats.", "note": "This is one small glass. Its step scatters from glass to glass by 0.6 to 1.2 V, depending on the layer, so only the mean of many is a prediction. A state's shares are of its weight inside VASP's PAW spheres, and another division would give other shares.", "zero_of_the_shifts": "The blank only adds HfO₂ to HfO₂, which should shift nothing, yet its vacuum step lies 0.21 ± 0.05 V from that of the stack with no layer, for an unknown cause. So the zero of these shifts is unsure by about that much, and those from the blank were mostly more negative than the measured ones. This layer's mean shift is negative from the blank and positive from the stack with no layer, so the calculation doesn't show which way it moves a threshold.", "threshold_shift_of_all_cells_V": {"mean": -0.205, "standard_error": 0.078, "cells": 126, "mean_from_the_stack_with_no_layer": 0.014}, "r2SCAN": {"vacuum_step_hafnia_less_silica_eV": -0.885, "slab_gap_eV": 4.283, "highest_filled_state_shares": {"O": 0.94, "Si": 0.0, "Hf": 0.06, "Yb": 0.0, "P": 0.0}, "lowest_empty_state_shares": {"O": 0.19, "Si": 0.02, "Hf": 0.67, "Yb": 0.12, "P": 0.01}, "threshold_shift_V": -0.486, "largest_force_left_eV_per_angstrom": 0.089, "dopants": {"P": {"effective_coordination_number": 3.97, "oxygen_bond_angstrom": 1.534, "share_of_its_oxygens_on_Si": 0.12, "share_of_its_oxygens_on_Hf": 0.75}, "Yb": {"effective_coordination_number": 4.99, "oxygen_bond_angstrom": 2.191, "share_of_its_oxygens_on_Si": 0.27, "share_of_its_oxygens_on_Hf": 0.64}}, "Si_O_Si_bridges": 44, "oxygens_on_one_Si": 8, "O_O_bonds": 0}, "structure_from_the_learned_potentials": {"cell_angstrom": [10.5, 10.5, 28.0], "elements": "O O O O O O O O O Si O O Si Si O Si Si Si O O O O O O O Si O O O O O Si O O O O O O O O O O Si Si Si O Si O O O Si O O O Si Si O O Si Si Si O Si O Si Si O O Si O Si Si O Hf O O O O O O O Hf Hf O O O Hf Hf O Hf O O O Hf Hf O Hf O O O Hf O O O O O O Hf O O O O Hf O O Hf O Hf Hf O O O O Hf O Hf O O O O O Hf O Hf Hf O Hf Hf O Hf O Hf O O Yb O O O Yb O O P O P O O", "tags": "100100010010101110101101110110001101111000110010000000101110111110110000222121121221112121122211111112121211212221111122122112111222221221222122111111111111", "positions_angstrom": [[2.829, 2.04, 10.497], [7.977, 2.748, 6.939], [0.426, 9.484, 7.521], [3.55, 7.826, 12.115], [2.584, 2.646, 5.811], [4.185, 0.449, 6.272], [9.515, 9.741, 5.334], [1.614, 5.76, 9.98], [2.039, 4.202, 7.838], [7.746, 1.691, 8.134], [1.017, 8.574, 11.766], [6.371, 1.012, 7.678], [2.39, 0.791, 9.556], [0.568, 9.525, 5.895], [6.577, 1.793, 14.967], [5.238, 4.769, 9.663], [0.984, 5.257, 11.411], [9.56, 9.828, 8.309], [5.614, 0.517, 10.276], [1.297, 8.131, 5.397], [8.176, 6.252, 10.229], [3.335, 9.985, 9.798], [8.597, 4.931, 5.697], [8.213, 7.369, 12.763], [7.492, 2.178, 9.671], [2.214, 2.615, 11.912], [0.085, 3.268, 6.309], [7.458, 4.944, 12.482], [5.463, 8.395, 10.642], [8.351, 9.051, 7.553], [9.152, 0.88, 8.139], [5.559, 10.349, 6.93], [3.077, 3.543, 12.942], [9.965, 5.576, 11.766], [2.138, 6.81, 7.573], [2.258, 8.173, 14.258], [9.628, 9.226, 9.836], [5.112, 3.236, 10.209], [1.06, 3.658, 11.447], [9.245, 4.48, 8.281], [2.243, 1.184, 7.964], [7.773, 6.522, 7.648], [8.456, 6.085, 11.828], [4.95, 7.192, 11.606], [9.147, 3.828, 6.773], [1.614, 5.299, 5.515], [5.674, 2.109, 13.615], [8.038, 7.598, 5.312], [1.598, 0.23, 5.562], [6.657, 4.666, 8.908], [1.607, 3.85, 6.319], [4.051, 5.562, 8.831], [10.165, 6.702, 6.677], [6.602, 9.758, 5.791], [6.151, 2.013, 10.596], [1.216, 6.734, 6.238], [1.723, 1.338, 12.768], [5.526, 6.704, 13.117], [4.925, 9.664, 9.736], [2.69, 1.112, 6.394], [6.33, 5.228, 13.613], [1.748, 6.106, 12.601], [0.159, 9.722, 10.993], [0.966, 0.326, 10.155], [2.027, 7.713, 12.717], [8.066, 5.465, 8.829], [5.206, 5.762, 10.944], [6.468, 2.052, 12.188], [8.619, 6.443, 6.276], [5.19, 9.317, 8.162], [2.451, 5.576, 8.586], [8.099, 9.102, 5.942], [5.606, 3.946, 20.871], [4.137, 7.447, 22.258], [2.841, 2.2, 22.633], [1.618, 5.772, 19.042], [5.283, 9.196, 22.684], [6.95, 5.887, 18.874], [9.678, 7.408, 15.335], [8.136, 3.948, 20.681], [4.26, 5.79, 18.634], [6.723, 5.696, 21.162], [1.472, 2.2, 21.158], [4.512, 7.662, 16.941], [2.638, 4.036, 17.01], [7.155, 7.477, 16.884], [1.474, 9.198, 21.156], [8.467, 0.844, 16.046], [0.035, 2.196, 22.685], [5.718, 5.866, 17.125], [6.982, 8.996, 18.999], [2.842, 9.201, 22.631], [2.84, 5.703, 22.632], [4.137, 0.446, 22.261], [3.615, 3.834, 18.677], [1.803, 2.264, 18.895], [5.409, 1.911, 16.767], [3.941, 2.422, 15.485], [9.389, 1.516, 14.186], [1.781, 9.166, 18.839], [7.908, 7.787, 14.733], [2.887, 7.448, 20.674], [0.197, 4.781, 17.193], [5.282, 5.696, 22.684], [9.526, 2.182, 16.949], [8.091, 5.699, 22.637], [4.322, 9.273, 18.823], [0.905, 2.713, 17.038], [0.356, 3.949, 20.872], [4.309, 0.132, 16.718], [0.358, 7.449, 20.871], [0.035, 9.198, 22.684], [9.388, 7.448, 22.264], [9.783, 10.478, 12.156], [6.86, 0.634, 17.291], [3.201, 4.112, 14.88], [4.391, 1.948, 18.612], [2.507, 1.127, 14.579], [4.136, 3.946, 22.262], [8.137, 0.448, 20.679], [9.281, 9.767, 16.848], [8.093, 2.2, 22.639], [8.138, 7.447, 20.679], [2.962, 0.37, 18.416], [10.081, 7.006, 18.166], [6.724, 2.198, 21.164], [6.095, 8.894, 15.183], [5.476, 3.874, 17.344], [4.38, 1.112, 13.531], [2.886, 0.449, 20.675], [5.609, 0.448, 20.872], [9.389, 0.447, 22.262], [0.358, 0.448, 20.868], [1.472, 5.7, 21.158], [3.182, 7.609, 18.593], [5.283, 2.197, 22.688], [6.725, 9.198, 21.161], [5.836, 9.283, 17.312], [5.611, 7.447, 20.87], [9.387, 3.948, 22.265], [8.092, 9.201, 22.636], [8.154, 7.432, 18.615], [2.884, 3.948, 20.677], [0.034, 5.698, 22.686], [0.461, 8.76, 16.135], [1.488, 2.84, 15.062], [6.903, 5.819, 15.018], [0.582, 10.182, 14.381], [4.34, 7.746, 14.758], [8.588, 9.772, 14.245], [4.252, 5.718, 15.394], [0.73, 6.051, 17.791], [5.458, 3.844, 13.809], [9.758, 0.137, 13.694], [1.716, 6.984, 16.995], [1.792, 0.754, 16.665]]}, "structure_after_r2SCAN": {"cell_angstrom": [10.5, 10.5, 28.0], "elements": "O O O O O O O O O Si O O Si Si O Si Si Si O O O O O O O Si O O O O O Si O O O O O O O O O O Si Si Si O Si O O O Si O O O Si Si O O Si Si Si O Si O Si Si O O Si O Si Si O Hf O O O O O O O Hf Hf O O O Hf Hf O Hf O O O Hf Hf O Hf O O O Hf O O O O O O Hf O O O O Hf O O Hf O Hf Hf O O O O Hf O Hf O O O O O Hf O Hf Hf O Hf Hf O Hf O Hf O O Yb O O O Yb O O P O P O O", "tags": "100100010010101110101101110110001101111000110010000000101110111110110000222121121221112121122211111112121211212221111122122112111222221221222122111111111111", "positions_angstrom": [[2.761, 2.191, 10.358], [7.977, 2.748, 6.939], [0.426, 9.484, 7.521], [3.62, 7.853, 12.09], [2.584, 2.646, 5.811], [4.185, 0.449, 6.272], [9.515, 9.741, 5.334], [1.692, 5.795, 10.011], [2.039, 4.202, 7.838], [7.746, 1.691, 8.134], [1.055, 8.614, 11.694], [6.371, 1.012, 7.678], [2.396, 0.846, 9.542], [0.568, 9.525, 5.895], [6.731, 2.034, 14.82], [5.231, 4.763, 9.648], [1.048, 5.354, 11.45], [9.56, 9.828, 8.309], [5.702, 0.534, 10.283], [1.297, 8.131, 5.397], [8.206, 6.304, 10.181], [3.387, 10.086, 9.83], [8.597, 4.931, 5.697], [8.276, 7.592, 12.607], [7.529, 2.228, 9.638], [2.238, 2.732, 11.812], [0.085, 3.268, 6.309], [7.617, 5.096, 12.459], [5.495, 8.424, 10.574], [8.351, 9.051, 7.553], [9.152, 0.88, 8.139], [5.559, 10.349, 6.93], [3.205, 3.686, 12.699], [10.074, 5.85, 11.73], [2.138, 6.81, 7.573], [2.34, 8.452, 14.148], [9.623, 9.233, 9.834], [5.108, 3.22, 10.156], [0.998, 3.751, 11.51], [9.245, 4.48, 8.281], [2.243, 1.184, 7.964], [7.773, 6.522, 7.648], [8.543, 6.256, 11.765], [5.01, 7.222, 11.525], [9.147, 3.828, 6.773], [1.614, 5.299, 5.515], [5.787, 2.292, 13.496], [8.038, 7.598, 5.312], [1.598, 0.23, 5.562], [6.657, 4.666, 8.908], [1.607, 3.85, 6.319], [4.051, 5.562, 8.831], [10.165, 6.702, 6.677], [6.602, 9.758, 5.791], [6.197, 2.053, 10.554], [1.216, 6.734, 6.238], [1.872, 1.415, 12.665], [5.701, 6.862, 12.994], [4.962, 9.718, 9.727], [2.69, 1.112, 6.394], [6.443, 5.39, 13.533], [1.832, 6.193, 12.664], [0.172, 9.763, 10.956], [0.979, 0.341, 10.098], [2.076, 7.827, 12.681], [8.066, 5.465, 8.829], [5.216, 5.757, 10.933], [6.608, 2.188, 12.102], [8.619, 6.443, 6.276], [5.19, 9.317, 8.162], [2.451, 5.576, 8.586], [8.099, 9.102, 5.942], [5.737, 4.215, 20.483], [4.268, 7.716, 21.87], [2.972, 2.469, 22.245], [1.735, 6.011, 18.676], [5.414, 9.465, 22.296], [7.138, 6.223, 18.513], [9.795, 7.752, 15.099], [8.267, 4.217, 20.293], [4.388, 6.054, 18.337], [6.854, 5.965, 20.774], [1.603, 2.468, 20.77], [4.653, 7.89, 16.657], [2.732, 4.312, 16.702], [7.265, 7.802, 16.577], [1.604, 9.467, 20.768], [8.56, 1.048, 15.934], [0.165, 2.465, 22.297], [5.9, 6.12, 16.864], [7.05, 9.275, 18.674], [2.973, 9.47, 22.243], [2.971, 5.972, 22.244], [4.267, 0.715, 21.873], [3.745, 4.12, 18.338], [1.904, 2.525, 18.562], [5.517, 2.191, 16.534], [4.059, 2.696, 15.269], [9.483, 1.76, 14.04], [1.862, 9.395, 18.405], [8.01, 8.074, 14.546], [3.018, 7.717, 20.286], [0.286, 5.026, 16.842], [5.412, 5.965, 22.296], [9.649, 2.377, 16.787], [8.222, 5.968, 22.25], [4.39, 9.527, 18.488], [1.005, 2.978, 16.745], [0.487, 4.218, 20.484], [4.388, 0.403, 16.39], [0.488, 7.718, 20.483], [0.166, 9.467, 22.296], [9.518, 7.717, 21.876], [9.841, 10.6, 12.085], [6.928, 0.893, 17.101], [3.293, 4.36, 14.602], [4.472, 2.206, 18.313], [2.695, 1.311, 14.463], [4.266, 4.215, 21.874], [8.268, 0.717, 20.291], [9.275, 9.916, 16.787], [8.224, 2.469, 22.251], [8.269, 7.716, 20.292], [3.07, 0.629, 18.102], [10.237, 7.268, 17.804], [6.855, 2.467, 20.776], [6.158, 9.168, 14.903], [5.597, 4.139, 17.098], [4.527, 1.259, 13.414], [3.017, 0.718, 20.287], [5.739, 0.717, 20.484], [9.52, 0.716, 21.874], [0.489, 0.717, 20.48], [1.603, 5.969, 20.77], [3.297, 7.833, 18.234], [5.414, 2.466, 22.3], [6.855, 9.467, 20.773], [5.903, 9.553, 17.008], [5.741, 7.716, 20.482], [9.517, 4.216, 21.877], [8.223, 9.47, 22.248], [8.328, 7.83, 18.241], [3.015, 4.217, 20.289], [0.165, 5.967, 22.298], [0.573, 9.043, 16.078], [1.623, 3.036, 14.807], [7.015, 5.989, 14.931], [0.596, 10.383, 14.31], [4.437, 7.982, 14.505], [8.608, 10.061, 14.162], [4.348, 5.948, 15.096], [0.853, 6.284, 17.427], [5.545, 4.024, 13.65], [9.822, 0.366, 13.6], [1.855, 7.182, 16.628], [1.872, 0.985, 16.416]]}, "run_times": ["melt and quench of 2 cells with the learned potential PET-MAD, 64 runs (156 atoms): 1,892 to 5,159 s each on 4 vCPUs (AMD EPYC, Intel Xeon).", "r²SCAN relaxation in VASP, 128 runs (156 atoms): 728 to 9,802 s each on 16 vCPUs (AMD EPYC, Intel Xeon).", "HSE06 single point in VASP, 4 runs (156 atoms): 1,035 to 1,265 s each on 16 vCPUs (AMD EPYC, Intel Xeon)."]}